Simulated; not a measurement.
{"formula": "Bi2O3", "space_group": "Pccn", "property": "point defect", "of": {"defect": "S on O's site", "site": ["O", "8e", 0.1256, 0.0575, 0.8343]}, "method": {"name": "DD-RSH-CAM supercell at one k-point, with the atoms held where r²SCAN left them after a search in PBEsol, and corrected for its size", "program": "VASP 6.6.1, with our DFT code for the band gap and the permittivities, and pydefect 0.10.1 for the correction", "known_error": "This sort of defect wasn't checked systematically, but donors' levels deeper than 0.1 eV were 0.4 eV from measured ones on average, and anion vacancies' 0.2 eV."}, "notes": ["No charge more positive than +4 was calculated, though it may reach one, so a level may be missing. An electron that might trap itself beside it wasn't sought. Only the nearest neighbours are listed, so longer bonds may be left out.", "In our tests on nine oxides of Zn, Cd or main-group metals, DD-RSH-CAM's gap was always wider than the measured one, by 0.7 eV on average. So this gap may be too wide, and levels may lie nearer one edge or both than is given."], "caution": "Some of these results are doubtful; see the notes after them.", "values": {"host_band_gap_eV": 3.95, "stable_charges": [4, 3, 2, 0, -2], "further_charges_may_be_stable": true, "transition_levels": [{"charges": "+4/+3", "above_valence_band_eV": 0.07, "below_conduction_band_eV": 3.88}, {"charges": "+3/+2", "above_valence_band_eV": 1.14, "below_conduction_band_eV": 2.8}, {"charges": "+2/0", "above_valence_band_eV": 1.95, "below_conduction_band_eV": 1.99}, {"charges": "0/-2", "above_valence_band_eV": 3.83, "below_conduction_band_eV": 0.12}]}, "structure": {"cell": {"a": 5.118, "b": 12.689, "c": 5.602}, "sites": [["Bi", "8e", 0.0418, 0.1261, 0.1823], ["O", "4c", 0.25, 0.25, 0.4902], ["O", "8e", 0.1256, 0.0575, 0.8343]], "relaxed_in": "r²SCAN", "starting_structure": "a measured one from the Crystallography Open Database"}, "ground_state": {"method": "r²SCAN", "program": "our DFT code", "energy_above_hull_meV_per_atom": 0, "magnetic_order": "none"}, "notes_on_the_results": {"notes": ["Charges from +4 to −2 were calculated, in a supercell of 80 atoms whose images lie 11.2 Å apart. There, at one mean-value k-point, away from Γ, VASP relaxed 24 defect structures with PBEsol, and then, with r²SCAN, the best at each charge that the defect held. A relaxation stops, often at its first step in the second functional, once it is predicted to gain under 4 meV more in the first or 8 meV in the second, and that gain is counted. One that runs out of steps may have up to 50 meV left. The size correction (after Kumagai and Oba) uses a static permittivity of 15 to 63 by axis. Of two sites it is on the one that is lowest at a charge of 0, by 0.96 eV in PBEsol. Its other charges were started only there, and on another site its levels may differ.", "VASP then ran DD-RSH-CAM on eight of the defect's structures and on the perfect cell, with the atoms held. Those are the states that were stable in r²SCAN or might become so, and the hybrid hasn't tested any other charge. The valence-band top is the perfect cell's highest level, moved by r²SCAN's step from its k-point to the true top, and the gap of 3.9 eV is DD-RSH-CAM's by our DFT code. These values leave out spin–orbit coupling, which narrows the ground state's gap by 0.09 eV. DD-RSH-CAM's share of exact exchange falls from 100% at short range to 20% at long range, which is the inverse of the crystal's electronic permittivity, and is half way between at 0.4 Å.", "As the Fermi level rises through the gap, the defect's charge goes from +4 to +3, then +2, then 0, then −2. (+4/+3) lies 0.07 eV above the valence-band top and 3.88 eV below the conduction-band bottom. (+3/+2) lies 1.14 eV above the valence-band top and 2.80 eV below the conduction-band bottom. (+2/0) lies 1.95 eV above the valence-band top and 1.99 eV below the conduction-band bottom. It takes more than one electron at once (negative U), and there the charge +1 lies 0.98 eV higher. (0/−2) lies 3.83 eV above the valence-band top and 0.12 eV below the conduction-band bottom. It takes more than one electron at once (negative U), and there the charge −1 lies 0.11 eV higher.", "Counting from the valence-band top, the study from r²SCAN's energies, in HSE06's gap of 3.3 eV, has (+3/+2) at 0.70 eV; (+2/0) at 1.26 eV; (0/−2) at 3.18 eV. That puts (+3/+2) 2.57 eV, (+2/0) 2.01 eV and (0/−2) 0.10 eV below HSE06's conduction-band bottom.", "At a charge of 0, it has 3 Bi at 2.50 to 2.82 Å and 2 O at 2.90 to 3.01 Å, where O had 3 Bi at 2.09 to 2.48 Å and 2 O at 2.67 to 3.09 Å, and lies 0.6 Å off the site. At a charge of −2, it has 3 Bi at 2.58 to 2.94 Å and 2 O at 2.98 to 3.09 Å, where O had 3 Bi at 2.09 to 2.48 Å and 2 O at 2.68 Å, and lies 0.5 Å off the site, and one Bi atom has moved 0.8 Å away from the defect's site. At a charge of +2, it has 1 O at 1.66 Å, where O had 3 Bi at 2.09 to 2.48 Å (of which 3 Bi are now 2.55 to 3.20 Å away), and lies 0.6 Å off the site, and one O atom has moved 1.5 Å towards the defect's site. At a charge of +3, with one unpaired electron and 73% of the atoms' spin on one O and one S, it has 1 O at 1.59 Å, where O had 3 Bi at 2.09 to 2.48 Å (of which 3 Bi are now 2.61 to 3.35 Å away), and lies 0.8 Å off the site, and one O atom has moved 1.5 Å off its site. At a charge of +4, it has 1 O at 1.58 Å, where O had 3 Bi at 2.09 to 2.48 Å (of which 3 Bi are now 2.81 to 3.16 Å away), and lies 1.2 Å off the site, and one O atom has moved 1.3 Å off its site.", "At a charge of +4, DD-RSH-CAM leaves a force of 2.2 eV/Å, net of any in the perfect cell, on an atom, so that state might gain up to some tenths of an eV by relaxing.", "That near the valence-band top, and at so high a charge, (+4/+3) may not lie in the gap at all, given the error of the correction for the cell's size. That near the conduction-band bottom, and at so high a charge, (0/−2) may not lie in the gap at all, given the error of the correction for the cell's size.", "Another form of this crystal is 3 meV per atom lower, so this one may be unstable to a distortion that this supercell can't hold.", "The remaining notes are on the crystal's structure and ground state.", "Without spin–orbit coupling, a wide gap in r²SCAN of an oxide of Bi is typically within about 10% of the measured edge of absorption."]}, "run_times": {"this_property": ["Our DFT code, r²SCAN DFPT permittivity and Born charges with their ground state (20 atoms, 48 k-points, further k-points of its own for the field's response): 35 s on 16 vCPUs (AMD EPYC).", "Our DFT code, RPA@r²SCAN dielectric matrix at one q-point with its ground state (20 atoms, 2 k-points, 1,518 empty bands, 150 eV screening cutoff): 40 s on 16 vCPUs (AMD EPYC).", "Our DFT code, DD-RSH-CAM single point (20 atoms, 24 k-points): 1.7 min on 16 vCPUs (AMD EPYC).", "Our DFT code, r²SCAN single point (20 atoms, 24 k-points): 14 s on 4 vCPUs (AMD EPYC).", "Our DFT code, HSE06 single point (20 atoms, 24 k-points): 51 s on 16 vCPUs (AMD EPYC).", "Our DFT code, r²SCAN single point with band energies (20 atoms, 64 k-points, bands at 4 k-points): 18 s on 4 vCPUs (AMD EPYC).", "Our DFT code, r²SCAN DFPT Γ-point phonons, permittivity and Born charges with their ground state (20 atoms, 48 k-points, further k-points of its own for the field's response): 1.7 min on 16 vCPUs (AMD EPYC).", "Our DFT code, r²SCAN DFPT Γ-point phonons with their ground state (20 atoms, 168 k-points): 2.4 min on 16 vCPUs (AMD EPYC).", "pydefect, finite-size charge corrections, 40 runs: 2 to 9 s each on 4 vCPUs, summing to 1.9 min.", "Its runs, timed or not, include those on the perfect crystal, and the semilocal search for the defect's structures."]}}